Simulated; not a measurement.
{"series": "ZrO2 with n Sr on cation sites and n anion vacancies, in a cell of 32 formula units, as a (001) film at -2% strain", "what_changes": "the number n", "about": "These values are gathered from the members' own records, and the series may have further members that aren't given here. A pair of members is compared in the methods that have both. The methods disagree on it if two put it in opposite orders, each by more than any stated margin, and it's otherwise too close to tell if one is within that margin. Signs are counted likewise. A percentage is null where the mean size is within the margin. Agreement between methods doesn't show that they're right.", "quantities": [{"quantity": "the monoclinic (P2₁/c) phase's energy over that of the polar phase in the film's named orientation, in meV per formula unit", "methods_and_checks": ["DFT, from structures that the learned potential PET-MAD proposed. Each semilocal functional has its own relaxations, and any other method is a single point on those of r²SCAN+rVV10. A film is a bulk cell, strained from its own composition's stress-free polar phase. This phase takes its lowest orientation on that plane in r²SCAN+rVV10, while the polar one that it's set against isn't turned. The other methods mostly keep that orientation, which needn't be their lowest. The nearest checks against measurements follow, for r²SCAN+rVV10. The tetragonal phase's energy over the monoclinic's at 0 K, against the heats of that change in hot HfO2 and ZrO2: 28% too high on 2 values (mark 30%); the change is 98% off. This missed our marks. Whether the dopants with which one lab found a high remanent polarisation (Y, La, Sr, Ba, Nd, Sm and Er) favour polar over monoclinic HfO2, at 6.25%, more than those with a low one (Al, Ga, In, Mg, Co and Ni): 42 of 42 pairs go the right way. This met our marks. The order within either group wasn't tested. Which way HfO2's phases move with more Y, Sr, Ba, Mg or Ce, against experiment: 5 of 6 go the right way. This met our marks. The wrong one is Mg's."], "members": [{"member": "n = 0 (Zr32O64)", "r²SCAN+rVV10": -26.5, "r²SCAN": -41.6, "PBEsol": -42.6, "LDA": -28.9, "HSE06": -49.4, "RPA@r²SCAN": -27.8}, {"member": "n = 1 (Zr31SrO63)", "r²SCAN+rVV10": -12.8, "r²SCAN": -27.1, "PBEsol": -27.6, "LDA": -13.7, "HSE06": -35.1}, {"member": "n = 2 (Zr30Sr2O62)", "r²SCAN": -0.1, "PBEsol": -1.6, "LDA": 12.0, "HSE06": -10.7}]}, {"quantity": "the tetragonal (P4₂/nmc) phase's energy over that of the polar phase in the film's named orientation, in meV per formula unit", "methods_and_checks": ["DFT, from structures that the learned potential PET-MAD proposed. Each semilocal functional has its own relaxations, and any other method is a single point on those of r²SCAN+rVV10. A film is a bulk cell, strained from its own composition's stress-free polar phase. This phase takes its lowest orientation on that plane in r²SCAN+rVV10, while the polar one that it's set against isn't turned. The other methods mostly keep that orientation, which needn't be their lowest. The nearest checks against measurements follow, for r²SCAN+rVV10. The tetragonal phase's energy over the monoclinic's at 0 K, against the heats of that change in hot HfO2 and ZrO2: 28% too high on 2 values (mark 30%); the change is 98% off. This missed our marks. Whether the dopants with which one lab found a high remanent polarisation (Y, La, Sr, Ba, Nd, Sm and Er) favour polar over monoclinic HfO2, at 6.25%, more than those with a low one (Al, Ga, In, Mg, Co and Ni): 42 of 42 pairs go the right way. This met our marks. The order within either group wasn't tested. Which way HfO2's phases move with more Y, Sr, Ba, Mg or Ce, against experiment: 5 of 6 go the right way. This met our marks. The wrong one is Mg's."], "members": [{"member": "n = 0 (Zr32O64)", "r²SCAN+rVV10": 18.0, "r²SCAN": 23.3, "PBEsol": 15.4, "LDA": -4.6, "HSE06": 22.2, "RPA@r²SCAN": 14.2}, {"member": "n = 1 (Zr31SrO63)", "r²SCAN+rVV10": 14.0, "r²SCAN": 18.1, "PBEsol": 12.0, "LDA": -5.8, "HSE06": 18.6}, {"member": "n = 2 (Zr30Sr2O62)", "r²SCAN": -8.9, "PBEsol": -17.5, "LDA": -39.3, "HSE06": -11.7}]}, {"quantity": "the best-oriented polar phase's energy over that of the polar phase in the film's named orientation, in meV per formula unit", "methods_and_checks": ["DFT, from structures that the learned potential PET-MAD proposed. Each semilocal functional has its own relaxations, and any other method is a single point on those of r²SCAN+rVV10. A film is a bulk cell, strained from its own composition's stress-free polar phase. This phase takes its lowest orientation on that plane in r²SCAN+rVV10, while the polar one that it's set against isn't turned. The other methods mostly keep that orientation, which needn't be their lowest. The nearest checks against measurements follow, for r²SCAN+rVV10. The tetragonal phase's energy over the monoclinic's at 0 K, against the heats of that change in hot HfO2 and ZrO2: 28% too high on 2 values (mark 30%); the change is 98% off. This missed our marks. Whether the dopants with which one lab found a high remanent polarisation (Y, La, Sr, Ba, Nd, Sm and Er) favour polar over monoclinic HfO2, at 6.25%, more than those with a low one (Al, Ga, In, Mg, Co and Ni): 42 of 42 pairs go the right way. This met our marks. The order within either group wasn't tested. Which way HfO2's phases move with more Y, Sr, Ba, Mg or Ce, against experiment: 5 of 6 go the right way. This met our marks. The wrong one is Mg's."], "members": [{"member": "n = 0 (Zr32O64)", "r²SCAN+rVV10": -23.3, "r²SCAN": -21.9, "PBEsol": -22.2, "LDA": -24.1, "HSE06": -19.8, "RPA@r²SCAN": -14.3}, {"member": "n = 1 (Zr31SrO63)", "r²SCAN+rVV10": -23.6, "r²SCAN": -22.5, "PBEsol": -22.8, "LDA": -24.4, "HSE06": -21.0}, {"member": "n = 2 (Zr30Sr2O62)", "r²SCAN+rVV10": -23.6, "r²SCAN": -22.5, "PBEsol": -22.8, "LDA": -24.1, "HSE06": -21.8}], "agreement": {"margin": 2.0, "all methods": {"on_each_member's_sign": {"agree": 3, "disagree": 0}, "on_each_pair's_order": {"agree": 0, "disagree": 0, "too_close_to_tell": 3}}, "r²SCAN against r²SCAN+rVV10": {"on_each_member's_sign": {"agree": 3, "disagree": 0}, "on_each_pair's_order": {"agree": 0, "disagree": 0, "too_close_to_tell": 3}, "mean_difference": 1.2, "mean_absolute_difference_as_percent_of_the_mean_size": 5.1, "mean_absolute_difference_in_changes_between_members_as_percent_of_their_mean_size": null}, "PBEsol against r²SCAN+rVV10": {"on_each_member's_sign": {"agree": 3, "disagree": 0}, "on_each_pair's_order": {"agree": 0, "disagree": 0, "too_close_to_tell": 3}, "mean_difference": 0.9, "mean_absolute_difference_as_percent_of_the_mean_size": 3.8, "mean_absolute_difference_in_changes_between_members_as_percent_of_their_mean_size": null}, "LDA against r²SCAN+rVV10": {"on_each_member's_sign": {"agree": 3, "disagree": 0}, "on_each_pair's_order": {"agree": 0, "disagree": 0, "too_close_to_tell": 3}, "mean_difference": -0.7, "mean_absolute_difference_as_percent_of_the_mean_size": 3.0, "mean_absolute_difference_in_changes_between_members_as_percent_of_their_mean_size": null}, "HSE06 against r²SCAN+rVV10": {"on_each_member's_sign": {"agree": 3, "disagree": 0}, "on_each_pair's_order": {"agree": 0, "disagree": 0, "too_close_to_tell": 3}, "mean_difference": 2.63, "mean_absolute_difference_as_percent_of_the_mean_size": 11.2, "mean_absolute_difference_in_changes_between_members_as_percent_of_their_mean_size": null}}}, {"quantity": "the polar phase's gap, in eV", "methods_and_checks": ["DFT, from structures that the learned potential PET-MAD proposed. Each semilocal functional has its own relaxations, and any other method is a single point on those of r²SCAN+rVV10. A film is a bulk cell, strained from its own composition's stress-free polar phase. The gap counts a defect's level. The nearest checks against measurements follow. The HSE06 gap, against a film of Hf0.5Zr0.5O2: 6% too high on 1 value (mark 10%). This met our marks."], "members": [{"member": "n = 0 (Zr32O64)", "r²SCAN+rVV10": 4.37, "r²SCAN": 4.37, "PBEsol": 3.82, "LDA": 3.86, "HSE06": 5.49, "G₀W₀@r²SCAN": 5.78}, {"member": "n = 1 (Zr31SrO63)", "r²SCAN+rVV10": 4.06, "r²SCAN": 4.09, "PBEsol": 3.58, "LDA": 3.57, "HSE06": 5.17}, {"member": "n = 2 (Zr30Sr2O62)", "r²SCAN+rVV10": 4.02, "r²SCAN": 4.06, "PBEsol": 3.55, "LDA": 3.53, "HSE06": 5.12}], "agreement": {"margin": 0.03, "all methods": {"on_each_member's_sign": {"agree": 3, "disagree": 0}, "on_each_pair's_order": {"agree": 2, "disagree": 0, "too_close_to_tell": 1}}, "r²SCAN against r²SCAN+rVV10": {"on_each_member's_sign": {"agree": 3, "disagree": 0}, "on_each_pair's_order": {"agree": 2, "disagree": 0, "too_close_to_tell": 1}, "mean_difference": 0.0233, "mean_absolute_difference_as_percent_of_the_mean_size": 0.6, "mean_absolute_difference_in_changes_between_members_as_percent_of_their_mean_size": 11.4}, "PBEsol against r²SCAN+rVV10": {"on_each_member's_sign": {"agree": 3, "disagree": 0}, "on_each_pair's_order": {"agree": 2, "disagree": 0, "too_close_to_tell": 1}, "mean_difference": -0.5, "mean_absolute_difference_as_percent_of_the_mean_size": 12.0, "mean_absolute_difference_in_changes_between_members_as_percent_of_their_mean_size": 22.9}, "LDA against r²SCAN+rVV10": {"on_each_member's_sign": {"agree": 3, "disagree": 0}, "on_each_pair's_order": {"agree": 3, "disagree": 0}, "mean_difference": -0.497, "mean_absolute_difference_as_percent_of_the_mean_size": 12.0, "mean_absolute_difference_in_changes_between_members_as_percent_of_their_mean_size": 5.7}, "HSE06 against r²SCAN+rVV10": {"on_each_member's_sign": {"agree": 3, "disagree": 0}, "on_each_pair's_order": {"agree": 3, "disagree": 0}, "mean_difference": 1.11, "mean_absolute_difference_as_percent_of_the_mean_size": 26.7, "mean_absolute_difference_in_changes_between_members_as_percent_of_their_mean_size": 5.7}}}, {"quantity": "the barrier to uniform reversal by the tetragonal structure, in meV per formula unit", "methods_and_checks": ["DFT, from structures that the learned potential PET-MAD proposed. Each semilocal functional has its own relaxations, and any other method is a single point on those of r²SCAN+rVV10. A film is a bulk cell, strained from its own composition's stress-free polar phase. A barrier is its top over the starting state, so it leaves out the larger climb from any lower structure on the way. Barriers have no measured values. The nearest checks against measurements follow, for r²SCAN+rVV10. The steepest slope of a uniform reversal's energy against its polarisation, on the route where it's least, against the coercive fields along c of (111) HfO2 films with Ce, Y or Zr: 7.7 times as large on 5 values (mark 50%). This missed our marks. Films switch by nuclei and moving walls."], "members": [{"member": "n = 0 (Zr32O64)", "r²SCAN+rVV10": 46.6, "r²SCAN": 45.4, "PBEsol": 43.5, "LDA": 38.8, "HSE06": 42.7, "RPA@r²SCAN": 47.1}, {"member": "n = 1 (Zr31SrO63)", "note": "Its own record lists a doubt. In LDA, the reversed state of the route by the tetragonal structure relaxed to a structure nearer to the tetragonal phase.", "r²SCAN+rVV10": 40.7, "r²SCAN": 40.3, "PBEsol": 36.7, "HSE06": 36.0}, {"member": "n = 2 (Zr30Sr2O62)", "note": "No value, as the reversed state relaxed to a structure nearer to the tetragonal phase."}], "agreement": {"margin": 2.0, "all methods": {"on_each_member's_sign": {"agree": 2, "disagree": 0}, "on_each_pair's_order": {"agree": 1, "disagree": 0}}, "r²SCAN against r²SCAN+rVV10": {"on_each_member's_sign": {"agree": 2, "disagree": 0}, "on_each_pair's_order": {"agree": 1, "disagree": 0}, "mean_difference": -0.8, "mean_absolute_difference_as_percent_of_the_mean_size": 1.8, "mean_absolute_difference_in_changes_between_members_as_percent_of_their_mean_size": 13.6}, "PBEsol against r²SCAN+rVV10": {"on_each_member's_sign": {"agree": 2, "disagree": 0}, "on_each_pair's_order": {"agree": 1, "disagree": 0}, "mean_difference": -3.55, "mean_absolute_difference_as_percent_of_the_mean_size": 8.1, "mean_absolute_difference_in_changes_between_members_as_percent_of_their_mean_size": 15.3}, "HSE06 against r²SCAN+rVV10": {"on_each_member's_sign": {"agree": 2, "disagree": 0}, "on_each_pair's_order": {"agree": 1, "disagree": 0}, "mean_difference": -4.3, "mean_absolute_difference_as_percent_of_the_mean_size": 9.9, "mean_absolute_difference_in_changes_between_members_as_percent_of_their_mean_size": 13.6}}}, {"quantity": "the barrier to uniform reversal across the cation planes, in meV per formula unit", "methods_and_checks": ["DFT, from structures that the learned potential PET-MAD proposed. Each semilocal functional has its own relaxations, and any other method is a single point on those of r²SCAN+rVV10. A film is a bulk cell, strained from its own composition's stress-free polar phase. A barrier is its top over the starting state, so it leaves out the larger climb from any lower structure on the way. Barriers have no measured values. The nearest checks against measurements follow, for r²SCAN+rVV10. The steepest slope of a uniform reversal's energy against its polarisation, on the route where it's least, against the coercive fields along c of (111) HfO2 films with Ce, Y or Zr: 7.7 times as large on 5 values (mark 50%). This missed our marks. Films switch by nuclei and moving walls."], "members": [{"member": "n = 0 (Zr32O64)", "note": "Its own record lists a doubt. In LDA the band across the cation planes settled on another way than in r²SCAN+rVV10, so its top (114.5 meV per formula unit) isn't counted as this route's barrier.", "r²SCAN+rVV10": 123.2, "r²SCAN": 132.4, "PBEsol": 130.0, "HSE06": 152.2, "RPA@r²SCAN": 143.8}, {"member": "n = 1 (Zr31SrO63)", "note": "Its own record lists a doubt. In LDA the band across the cation planes settled on another way than in r²SCAN+rVV10, so its top (116.9 meV per formula unit) isn't counted as this route's barrier.", "r²SCAN+rVV10": 115.2, "r²SCAN": 124.7, "PBEsol": 116.4, "HSE06": 140.8}, {"member": "n = 2 (Zr30Sr2O62)", "r²SCAN+rVV10": 106.7, "r²SCAN": 116.7, "PBEsol": 106.6, "LDA": 104.9, "HSE06": 131.4}], "agreement": {"margin": 2.0, "all methods": {"on_each_member's_sign": {"agree": 3, "disagree": 0}, "on_each_pair's_order": {"agree": 3, "disagree": 0}}, "r²SCAN against r²SCAN+rVV10": {"on_each_member's_sign": {"agree": 3, "disagree": 0}, "on_each_pair's_order": {"agree": 3, "disagree": 0}, "mean_difference": 9.57, "mean_absolute_difference_as_percent_of_the_mean_size": 8.3, "mean_absolute_difference_in_changes_between_members_as_percent_of_their_mean_size": 4.8}, "PBEsol against r²SCAN+rVV10": {"on_each_member's_sign": {"agree": 3, "disagree": 0}, "on_each_pair's_order": {"agree": 3, "disagree": 0}, "mean_difference": 2.63, "mean_absolute_difference_as_percent_of_the_mean_size": 2.3, "mean_absolute_difference_in_changes_between_members_as_percent_of_their_mean_size": 41.8}, "HSE06 against r²SCAN+rVV10": {"on_each_member's_sign": {"agree": 3, "disagree": 0}, "on_each_pair's_order": {"agree": 3, "disagree": 0}, "mean_difference": 26.4, "mean_absolute_difference_as_percent_of_the_mean_size": 23.0, "mean_absolute_difference_in_changes_between_members_as_percent_of_their_mean_size": 26.1}}}, {"quantity": "the barrier on the lowest free path found, in meV per formula unit", "methods_and_checks": ["DFT, from structures that the learned potential PET-MAD proposed. Each semilocal functional has its own relaxations, and any other method is a single point on those of r²SCAN+rVV10. A film is a bulk cell, strained from its own composition's stress-free polar phase. A barrier is its top over the starting state, so it leaves out the larger climb from any lower structure on the way. On a free path the rows of atoms needn't reverse in step, so its barrier depends on the cell's size. The main method is r²SCAN+rVV10. The other methods have only the saddle that is highest in the main one. Barriers have no measured values. The nearest checks against measurements follow, for r²SCAN+rVV10. The steepest slope of a uniform reversal's energy against its polarisation, on the route where it's least, against the coercive fields along c of (111) HfO2 films with Ce, Y or Zr: 7.7 times as large on 5 values (mark 50%). This missed our marks. Films switch by nuclei and moving walls."], "members": [{"member": "n = 0 (Zr32O64)", "note": "Its own record lists a doubt. In PET-MAD the free path passes through a structure 31 meV per formula unit below both polar states. The barrier that is given counts from the start, and the climb out of that structure is larger.", "r²SCAN+rVV10": 27.7, "r²SCAN": 27.8, "PBEsol": 25.8, "LDA": 29.5, "HSE06": 31.3}, {"member": "n = 1 (Zr31SrO63)", "note": "Its own record lists a doubt. In PET-MAD the free path passes through a structure 27 meV per formula unit below both polar states. The barrier that is given counts from the start, and the climb out of that structure is larger.", "r²SCAN+rVV10": 25.3, "r²SCAN": 25.9, "PBEsol": 24.4, "LDA": 26.9, "HSE06": 28.9}, {"member": "n = 2 (Zr30Sr2O62)", "note": "Not every route had a reversed state to search towards. Its own record lists a doubt. In PET-MAD the free path passes through a structure 31 meV per formula unit below both polar states. The barrier that is given counts from the start, and the climb out of that structure is larger.", "r²SCAN+rVV10": 10.2, "r²SCAN": 11.3, "PBEsol": 11.0, "LDA": 11.9, "HSE06": 13.6}], "agreement": {"margin": 2.0, "all methods": {"on_each_member's_sign": {"agree": 3, "disagree": 0}, "on_each_pair's_order": {"agree": 2, "disagree": 0, "too_close_to_tell": 1}}, "r²SCAN against r²SCAN+rVV10": {"on_each_member's_sign": {"agree": 3, "disagree": 0}, "on_each_pair's_order": {"agree": 2, "disagree": 0, "too_close_to_tell": 1}, "mean_difference": 0.6, "mean_absolute_difference_as_percent_of_the_mean_size": 2.8, "mean_absolute_difference_in_changes_between_members_as_percent_of_their_mean_size": 5.7}, "PBEsol against r²SCAN+rVV10": {"on_each_member's_sign": {"agree": 3, "disagree": 0}, "on_each_pair's_order": {"agree": 2, "disagree": 0, "too_close_to_tell": 1}, "mean_difference": -0.667, "mean_absolute_difference_as_percent_of_the_mean_size": 5.7, "mean_absolute_difference_in_changes_between_members_as_percent_of_their_mean_size": 15.4}, "LDA against r²SCAN+rVV10": {"on_each_member's_sign": {"agree": 3, "disagree": 0}, "on_each_pair's_order": {"agree": 3, "disagree": 0}, "mean_difference": 1.7, "mean_absolute_difference_as_percent_of_the_mean_size": 8.1, "mean_absolute_difference_in_changes_between_members_as_percent_of_their_mean_size": 1.1}, "HSE06 against r²SCAN+rVV10": {"on_each_member's_sign": {"agree": 3, "disagree": 0}, "on_each_pair's_order": {"agree": 3, "disagree": 0}, "mean_difference": 3.53, "mean_absolute_difference_as_percent_of_the_mean_size": 16.8, "mean_absolute_difference_in_changes_between_members_as_percent_of_their_mean_size": 1.1}}}, {"quantity": "the polarisation that reverses by the tetragonal structure, in μC/cm²", "methods_and_checks": ["DFT, from structures that the learned potential PET-MAD proposed. Each semilocal functional has its own relaxations, and any other method is a single point on those of r²SCAN+rVV10. A film is a bulk cell, strained from its own composition's stress-free polar phase. The nearest checks against measurements follow, for r²SCAN+rVV10. The polarisation by the tetragonal route, against spontaneous ones inferred from Y-doped HfO2 films: 12% off on 3 values (mark 20%). This met our marks. That polarisation, against √3 times the remanent one of (111) HfO2 films with Ce, Y or Zr: 2.1 times as large on 5 values (mark 20%); the changes are 46% off; 2 of 2 go the right way. This missed our marks. A remanent value counts only the part of a film that is polar and switches."], "members": [{"member": "n = 0 (Zr32O64)", "r²SCAN+rVV10": 60.7, "r²SCAN": 59.1, "PBEsol": 61.0, "LDA": 62.0}, {"member": "n = 1 (Zr31SrO63)", "note": "Its own record lists a doubt. In LDA, the reversed state of the route by the tetragonal structure relaxed to a structure nearer to the tetragonal phase.", "r²SCAN+rVV10": 52.7, "r²SCAN": 51.7, "PBEsol": 53.1}, {"member": "n = 2 (Zr30Sr2O62)", "note": "No value, as the reversed state relaxed to a structure nearer to the tetragonal phase."}], "agreement": {"margin": 0.3, "all methods": {"on_each_member's_sign": {"agree": 2, "disagree": 0}, "on_each_pair's_order": {"agree": 1, "disagree": 0}}, "r²SCAN against r²SCAN+rVV10": {"on_each_member's_sign": {"agree": 2, "disagree": 0}, "on_each_pair's_order": {"agree": 1, "disagree": 0}, "mean_difference": -1.3, "mean_absolute_difference_as_percent_of_the_mean_size": 2.3, "mean_absolute_difference_in_changes_between_members_as_percent_of_their_mean_size": 7.5}, "PBEsol against r²SCAN+rVV10": {"on_each_member's_sign": {"agree": 2, "disagree": 0}, "on_each_pair's_order": {"agree": 1, "disagree": 0}, "mean_difference": 0.35, "mean_absolute_difference_as_percent_of_the_mean_size": 0.6, "mean_absolute_difference_in_changes_between_members_as_percent_of_their_mean_size": 1.3}}}, {"quantity": "the polarisation that reverses across the cation planes, in μC/cm²", "methods_and_checks": ["DFT, from structures that the learned potential PET-MAD proposed. Each semilocal functional has its own relaxations, and any other method is a single point on those of r²SCAN+rVV10. A film is a bulk cell, strained from its own composition's stress-free polar phase. The nearest checks against measurements follow, for r²SCAN+rVV10. The polarisation by the tetragonal route, against spontaneous ones inferred from Y-doped HfO2 films: 12% off on 3 values (mark 20%). This met our marks. That polarisation, against √3 times the remanent one of (111) HfO2 films with Ce, Y or Zr: 2.1 times as large on 5 values (mark 20%); the changes are 46% off; 2 of 2 go the right way. This missed our marks. A remanent value counts only the part of a film that is polar and switches."], "members": [{"member": "n = 0 (Zr32O64)", "r²SCAN+rVV10": 64.4, "r²SCAN": 65.3, "PBEsol": 64.7, "LDA": 65.6}, {"member": "n = 1 (Zr31SrO63)", "r²SCAN+rVV10": 62.6, "r²SCAN": 63.5, "PBEsol": 63.1, "LDA": 64.2}, {"member": "n = 2 (Zr30Sr2O62)", "r²SCAN+rVV10": 60.3, "r²SCAN": 61.3, "PBEsol": 61.1, "LDA": 62.4}], "agreement": {"margin": 0.3, "all methods": {"on_each_member's_sign": {"agree": 3, "disagree": 0}, "on_each_pair's_order": {"agree": 3, "disagree": 0}}, "r²SCAN against r²SCAN+rVV10": {"on_each_member's_sign": {"agree": 3, "disagree": 0}, "on_each_pair's_order": {"agree": 3, "disagree": 0}, "mean_difference": 0.933, "mean_absolute_difference_as_percent_of_the_mean_size": 1.5, "mean_absolute_difference_in_changes_between_members_as_percent_of_their_mean_size": 2.4}, "PBEsol against r²SCAN+rVV10": {"on_each_member's_sign": {"agree": 3, "disagree": 0}, "on_each_pair's_order": {"agree": 3, "disagree": 0}, "mean_difference": 0.533, "mean_absolute_difference_as_percent_of_the_mean_size": 0.9, "mean_absolute_difference_in_changes_between_members_as_percent_of_their_mean_size": 12.2}, "LDA against r²SCAN+rVV10": {"on_each_member's_sign": {"agree": 3, "disagree": 0}, "on_each_pair's_order": {"agree": 3, "disagree": 0}, "mean_difference": 1.63, "mean_absolute_difference_as_percent_of_the_mean_size": 2.6, "mean_absolute_difference_in_changes_between_members_as_percent_of_their_mean_size": 22.0}}}]}